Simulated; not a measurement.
{"formula": "Ca3OsO6", "space_group": "P2_1/c", "property": "refractive index and optical absorption", "method": {"name": "r²SCAN by independent particles, moved to HSE06's gap, without excitons, local fields, phonons or spin–orbit coupling", "program": "dft", "known_error": "We have no test on magnets, and in our tests on 54 other crystals with direct gaps over 1.2 eV, it missed the refractive index measured below the gap by 3% on average."}, "notes": ["Spin–orbit coupling, which is left out, may change the gap and this spectrum.", "The onsets share the error of HSE06's gap. In our one test on a magnet of a 4d or 5d metal HSE06's gap was about 2 eV wider than the measured one, and in 44 magnetic insulators of 3d metals it missed by 0.7 eV on average.", "The remaining notes are on the crystal's structure and ground state.", "The measured crystal that matches it was made under high pressure, and may be only metastable at normal pressure.", "The magnetic orders were compared without spin–orbit coupling, which is strong on Os, and can change which is lowest.", "r²SCAN can choose the wrong magnetic order, or give one to a crystal that really has none."], "caution": "Some of these results are doubtful; see the notes after them.", "values": {"refractive_index_at_long_wavelengths": 2.8, "electronic_permittivity": 7.96, "refractive_index_at_589_nm": 1.6, "refractive_index_at_589_nm_by_polarisation": {"at 52° from a": 0.35, "along b": 1.45, "at 17° from c": 2.99}, "birefringence_at_long_wavelengths": 0.885, "birefringence_at_589_nm": 2.633, "abbe_number": null, "onset_of_direct_absorption_at_1_per_μm_eV": 1.45, "onset_above_band_gap_eV": 0.09, "onset_of_direct_absorption_at_10_per_μm_eV": 1.45, "direct_absorption_at_589_nm_per_μm": 11, "efficiency_of_an_ideal_solar_cell_0.5_μm_thick_by_direct_absorption_percent": 24.6}, "structure": {"cell": {"a": 5.531, "b": 5.797, "c": 9.658, "beta": 124.6}, "sites": [["Ca", "2a", 0, 0, 0], ["Ca", "4e", 0.2249, 0.0614, 0.7447], ["Os", "2d", 0.5, 0, 0.5], ["O", "4e", 0.1603, 0.1811, 0.4434], ["O", "4e", 0.2654, 0.7261, 0.4321], ["O", "4e", 0.3889, 0.0478, 0.2745]], "relaxed_in": "r²SCAN", "starting_structure": "a measured one from the Crystallography Open Database"}, "ground_state": {"method": "r²SCAN", "program": "dft", "energy_above_hull_meV_per_atom": 0, "magnetic_order": "antiferromagnetic"}, "notes_on_the_results": {"notes": ["Every transition is moved up by 1.16 eV, which makes the least direct gap 1.45 eV, as in HSE06. The band gap in HSE06 is 1.37 eV, and without phonons nothing is absorbed between the two.", "The transition across r²SCAN's least direct gap is weak: its Kane energy 2|p|²/m is 0.08 eV, as a mean over polarisations. That is summed over the 2 transitions within about 0.03 eV of the lowest. No transition at that point up to 3.0 eV higher has a mean Kane energy of 1 eV. But absorption is strong just above that gap, so the transition across the least direct gap doesn't describe the edge.", "Up to 8 eV, the mean ε₂, smoothed, has 5 peaks, of which the lowest in energy and the most prominent are 26 at 1.5 eV, 2.3 at 2.2 eV, 1.2 at 2.7 eV and 5.5 at 4.7 eV.", "Light of 589 nm lies above the direct gap, so the index there is the real part of a complex one, which we haven't tested and which can change fast with the wavelength. The mean index rises by 1.0857 from 656 to 486 nm, for an Abbe number of 0.6, which doesn't count, since the crystal absorbs at or near those wavelengths.", "The mean indices, the absorption, its onsets and the efficiency are from n and k averaged over the three principal polarisations, whose permittivities are the eigenvalues of the complex tensor. The electronic permittivity is the mean of those eigenvalues in the static limit, and so needn't be the mean index squared. At 589 nm the three polarisations have indices of 0.35, 1.45 and 2.99, and coefficients 4πk/λ of 14, 12 and 8.0 per μm. Where the polarisations differ much, a real film or powder can be far from their mean, depending on its grains' size and orientation. Strong transitions at lower photon energies push at least one polarisation's ε₁ near or below zero there. Local fields and those transitions' lifetimes would move and weaken that resonance, so the values at this wavelength are only rough.", "Sunlight (AM1.5G) offers 34.1 mA/cm² above the band gap of 1.37 eV, of which a film 500 nm thick on a mirror, with no reflection at its front, absorbs 25.1 by direct transitions. With only the radiative loss of a perfect absorber with that gap, a film's efficiency would be 24.6%. That is as uncertain as the absorption near the edge.", "At photon energies where a polarisation has a negative ε₁ and an ε₂ under 0.05, it reflects light and hardly absorbs it, so its k counts as zero in the absorption, the onsets and the efficiency. That holds for a uniform film, and for these smeared lines, which have no far tails. Lines with tails could absorb much of that light, and so could a film of very fine grains, unless all three ε₁ are negative. Counting that k would raise the efficiency from 24.6 to 28.3%. Part of the solar current comes from photon energies at which a polarisation has a negative ε₁, and a flat face would reflect over 90% of its light. Leaving those k out would lower the efficiency from 24.6 to 21.7%.", "The shift exceeds the gap that it corrects, so the strength of the absorption near the edge is uncertain. Where that absorption is strong, the index is uncertain too, even at long wavelengths. In a magnet one shift for all transitions is crude, and those within an ion's own shell, which colour many such crystals, are missing. If p, d or f levels of Os form a band edge, spin–orbit coupling mixes them, which can brighten a weak or forbidden transition, though not one that parity forbids.", "HSE06 can hold up moments and open a false gap in a compound of a 4d or 5d metal that is really a metal, as many ruthenates and molybdates are.", "The remaining notes are on the crystal's structure and ground state.", "The ground state's band edges weren't searched for again with spin–orbit coupling, so its gap with that may be too wide.", "Without a U, the gap in r²SCAN of a compound with moments on an open d shell can be several times too narrow."]}, "run_times": {"this_property": ["HSE06 single point with band energies (40 atoms, 18 k-points, bands at 9 k-points, spin-polarised): 79 s on 32 vCPUs (AMD EPYC).", "r²SCAN single point with independent-particle optics, 2 runs (40 atoms, 216 k-points, spin-polarised): 2.0 min (1 k-point for the optics, 126 empty bands) and 91 min (193 empty bands) on 16 vCPUs (AMD EPYC).", "Together these used 25 vCPU-hours."]}}